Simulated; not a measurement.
{"formula": "BaCl2", "space_group": "Pnma", "property": "band gap", "method": {"name": "HSE06, without phonons or spin–orbit coupling, but for the values that name the coupling", "program": "dft"}, "structure": {"cell": {"a": 7.823, "b": 4.704, "c": 9.423}, "sites": [["Ba", "4c", 0.2486, 0.25, 0.1195], ["Cl", "4c", 0.0306, 0.25, 0.8284], ["Cl", "4c", 0.1435, 0.25, 0.4315]], "relaxed_in": "r²SCAN+rVV10", "starting_structure": "a measured one from the Crystallography Open Database"}, "values": {"band_gap_eV": 6.29, "gap_type": "direct", "valence_top_at": "Γ", "conduction_bottom_at": "Γ", "least_direct_gap_eV": 6.29, "band_gap_with_spin_orbit_eV": 6.24}, "ground_state": {"method": "r²SCAN+rVV10", "program": "dft", "energy_above_hull_meV_per_atom": 0, "band_gap_eV": 5.44, "magnetic_order": "none"}, "notes_on_the_results": {"notes": ["The gap with spin–orbit coupling is HSE06's, less the 0.05 eV that the coupling takes from the gap in r²SCAN on this structure."], "on_the_method": {"known_error": "In our tests on 19 halides to which it gave over 6 eV, HSE06 was 2 eV narrower than the measured gap on average."}}, "run_times": {"this_property": ["HSE06 single point with band energies (12 atoms, 16 k-points, bands at 5 k-points): 19 s on 16 vCPUs (AMD EPYC).", "r²SCAN single point, 2 runs (12 atoms): 7 s (45 k-points) and 13 s (108 k-points) on 4 vCPUs (AMD EPYC).", "r²SCAN single point with band energies (12 atoms, 45 k-points, bands at 67 k-points): 11 s on 16 vCPUs (AMD EPYC).", "r²SCAN single point with band energies (12 atoms, 45 k-points, bands at 14 k-points): 10 s on 4 vCPUs (AMD EPYC).", "r²SCAN+SOC single point with band energies (12 atoms, 45 k-points, with a search for the band edges over many further k-points): 15 s on 16 vCPUs (AMD EPYC).", "Together these used 14 vCPU-minutes.", "Of these, the runs added for a study of the band edges with spin–orbit coupling (methods run: r²SCAN, r²SCAN+SOC) used 8.9 vCPU-minutes.", "A calculation may also rest on runs that weren't added for it."]}}